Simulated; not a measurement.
{"material": "ScPt on CdZnTe₂(001)", "family": "metallic compounds on III–V and II–VI semiconductors", "design": {"semiconductor": "CdZnTe2", "face": "(001)", "contact": "ScPt"}, "name": "ScPt on CdZnTe₂(001)", "semiconductor": "CdZnTe2", "semiconductor_face": "(001)", "contact": "ScPt", "contact_structure": "relaxed from COD 1523662", "contact_space_group": "Pm-3m", "spin": "none, so any magnetic order is left out", "terminating_element": null, "segregated_element": null, "method": "Periodic cells of alternating semiconductor and contact, each with two interfaces and its own orientation of the contact, which takes the strain. The learned potential PET-MAD chose each cell's endings and arrangement. Our DFT code then relaxed all but the semiconductor's middle in r²SCAN (PAW, 480 eV). A barrier joins r²SCAN's Fermi level to the bulk's HSE06 band edges through the electrostatic potential in that middle, with spin–orbit coupling in the valence edge. It and the interface energy are means of the cell's two interfaces. The interface energy is against the bulk semiconductor and the strained contact, whose strain energy is the learned potential's, at the chemical potentials given, which are in the middle of any range that is left free, and against the pure element for any added atoms. That with no reservoir has each cell at the potentials that favour it least, of those that the two crystals allow with the difference between the two mixed elements held as given. A relaxation has settled once its forces are under 0.12 eV/Å and the next step promises under 0.03 eV, or once they are under 0.35 eV/Å and two steps have gained under 0.03 eV.", "check_against_measurements": {"summary": "This method failed its comparison with measurements on such contacts. Against 47 published barriers of cleanly laid contacts on III–V crystals, nearly all pure metals and two on an antimony-covered face, it was 0.30 eV off (root mean square), and 0.19 eV too low on average. The difference between two contacts on one crystal was 0.22 eV off, which is worse than the 0.17 eV of predicting none, though the difference between two semiconductors under one metal did beat that. These compounds, the ordered alloys and interface energies are unchecked. So these values are this method's, and aren't known to be a real contact's.", "properties": {}}, "notes": ["every interface is clean and at 0 K; the search lets the outer 3 to 4 Å of each crystal mix, which for a reactive metal can take up most or all of the contact, as that may be only 11 Å thick", "the search is short and can miss the lowest arrangement, and the barriers have no image lowering or band bending", "the k-mesh is shifted to leave out the zone's centre, so states at a band's very edge aren't sampled; a negative barrier means that the Fermi level lies in the band, and its size is rough", "VASP supplied the band edges' small steps from the k-mesh to the true extrema, and the spin–orbit shift", "the two mixed elements' chemical potentials differ as the energies of formation of CdTe and ZnTe do, or as nearly as the contact allows", "CdZnTe₂ is an ordered crystal, which stands for the alloy with equal parts", "a parent compound's calculated gap is 0.2 to 0.4 eV too narrow, so this crystal's is probably narrower than the real alloy's", "the comparison with measurements above has no II–VI crystal; in a separate one, electron barriers on ZnS, ZnTe and CdTe were nearly 0.4 eV too low"], "caution": "Some of these results are doubtful; see the notes after them.", "electron_barrier_eV": 0.52, "hole_barrier_eV": 0.96, "hse06_band_gap_eV": 1.48, "interface_energy_J_per_m2": 0.44, "interface_energy_with_no_reservoir_J_per_m2": 1.28, "values_are": "means over the cells", "cells_without_a_result": 0, "barrier_standard_error_eV": 0.29, "barrier_standard_error_is": "from the difference between a cell's two interfaces", "chemical_potentials_against_the_elements_eV": {"Cd": -0.56, "Zn": -0.56, "Te": -0.56, "Sc": -1.32, "Pt": -1.32}, "cells": [{"contact_face": "(100)", "contact_strains_percent": [1.4, 1.4], "area_angstrom2": 99.8, "formula": "Cd20Pt37Sc45Te46Zn20", "electron_barrier_eV": 0.64, "hole_barrier_eV": 0.84, "interface_energy_J_per_m2": 0.27, "rough_electron_barriers_at_the_semiconductors_upper_and_lower_faces_from_the_field_in_its_middle_eV": [0.78, 0.5], "k_mesh": [4, 4, 1], "largest_force_eV_per_angstrom": 0.11, "relaxation_settled": true, "thickest_mixed_layer_angstrom": 0.0, "contact_atoms": 82, "contact_atoms_over_3.6_angstrom_from_the_semiconductors": 60, "structure_from_the_learned_potential": {"lattice_angstrom": [[4.468, 8.936, 0.0], [-8.936, 4.468, 0.0], [-0.308, -0.324, 43.12]], "species": ["Sc", "Sc", "Sc", "Sc", "Sc", "Sc", "Sc", "Sc", "Sc", "Pt", "Pt", "Pt", "Pt", "Pt", "Pt", "Pt", "Pt", "Pt", "Sc", "Sc", "Sc", "Sc", "Sc", "Sc", "Sc", "Sc", "Sc", "Te", "Te", "Te", "Te", "Te", "Te", "Cd", "Cd", "Cd", "Cd", "Cd", "Te", "Te", "Te", "Te", "Te", "Zn", "Zn", "Zn", "Zn", "Zn", "Te", "Te", "Te", "Te", "Te", "Cd", "Cd", "Cd", "Cd", "Cd", "Te", "Te", "Te", "Te", "Te", "Zn", "Zn", "Zn", "Zn", "Zn", "Te", "Te", "Te", "Te", "Te", "Cd", "Cd", "Cd", "Cd", "Cd", "Te", "Te", "Te", "Te", "Te", "Zn", "Zn", "Zn", "Zn", "Zn", "Te", "Te", "Te", "Te", "Te", "Cd", "Cd", "Cd", "Cd", "Cd", "Te", "Te", "Te", "Te", "Te", "Zn", "Zn", "Zn", "Zn", "Zn", "Te", "Te", "Te", "Te", "Te", "Pt", "Sc", "Sc", "Sc", "Sc", "Sc", "Sc", "Sc", "Sc", "Sc", "Pt", "Pt", "Pt", "Pt", "Pt", "Pt", "Pt", "Pt", "Pt", "Sc", "Sc", "Sc", "Sc", "Sc", "Sc", "Sc", "Sc", "Sc", "Pt", "Pt", "Pt", "Pt", "Pt", "Pt", "Pt", "Pt", "Pt", "Sc", "Sc", "Sc", "Sc", "Sc", "Sc", "Sc", "Sc", "Sc", "Pt", "Pt", "Pt", "Pt", "Pt", "Pt", "Pt", "Pt", "Pt"], "cartesian_positions_angstrom": [[-1.814, 4.598, -18.583], [-0.402, 7.649, -18.565], [-2.072, 11.993, -18.487], [1.057, 10.683, -18.381], [1.122, 3.04, -18.545], [2.465, 5.923, -18.348], [3.918, 9.013, -18.544], [-4.772, 5.803, -18.375], [-3.469, 9.1, -18.398], [-2.552, 6.988, -17.038], [-1.107, 9.736, -16.967], [1.693, 8.414, -16.91], [-1.01, 2.268, -17.061], [-7.293, 5.281, -16.916], [-5.582, 7.856, -16.922], [0.1, 5.628, -16.673], [-4.608, 3.637, -16.539], [-4.506, 11.463, -16.654], [-2.264, 4.59, -15.602], [-2.282, 11.781, -15.273], [2.32, 6.282, -15.213], [0.944, 3.371, -15.438], [-5.338, 5.818, -15.073], [0.853, 10.488, -15.111], [-0.712, 7.65, -15.117], [-3.831, 8.867, -15.192], [3.953, 9.238, -15.136], [-1.339, 2.748, -13.582], [-2.947, 6.438, -13.511], [-1.632, 9.87, -13.278], [1.752, 8.2, -13.214], [-6.206, 8.749, -13.082], [-7.17, 4.677, -12.948], [2.207, 6.424, -11.02], [-2.188, 11.483, -10.973], [-6.708, 6.754, -10.976], [-2.163, 3.127, -10.838], [-2.302, 5.815, -10.798], [-4.471, 11.161, -9.36], [-0.017, 6.682, -9.327], [-4.422, 2.247, -9.319], [-4.499, 6.727, -9.268], [0.016, 2.222, -9.271], [-4.485, 4.466, -7.817], [-4.464, 8.951, -7.81], [-0.001, -0.017, -7.818], [0.019, 4.469, -7.815], [0.003, 8.932, -7.844], [-6.702, 4.468, -6.376], [2.234, 4.468, -6.376], [2.234, 8.936, -6.376], [-2.234, 4.468, -6.376], [-2.234, 8.936, -6.376], [-2.234, 11.169, -4.653], [-6.702, 6.702, -4.653], [2.234, 6.702, -4.653], [-2.234, 2.234, -4.653], [-2.234, 6.702, -4.653], [0.0, 11.169, -2.929], [-4.468, 6.702, -2.929], [-4.468, 11.169, -2.929], [0.0, 2.234, -2.929], [0.0, 6.702, -2.929], [-4.468, 4.468, -1.464], [-4.468, 8.936, -1.464], [0.0, 0.0, -1.464], [0.0, 4.468, -1.464], [0.0, 8.936, -1.464], [-6.702, 4.468, 0.0], [2.234, 4.468, 0.0], [2.234, 8.936, 0.0], [-2.234, 4.468, 0.0], [-2.234, 8.936, 0.0], [-2.234, 11.169, 1.724], [-6.702, 6.702, 1.724], [2.234, 6.702, 1.724], [-2.234, 2.234, 1.724], [-2.234, 6.702, 1.724], [0.0, 11.169, 3.447], [-4.468, 6.702, 3.447], [-4.468, 11.169, 3.447], [0.0, 2.234, 3.447], [0.0, 6.702, 3.447], [-4.468, 4.468, 4.912], [-4.468, 8.936, 4.912], [0.0, 0.0, 4.912], [0.0, 4.468, 4.912], [0.0, 8.936, 4.912], [-6.702, 4.468, 6.376], [2.234, 4.468, 6.376], [2.234, 8.936, 6.376], [-2.234, 4.468, 6.376], [-2.234, 8.936, 6.376], [-2.164, 11.186, 8.09], [-6.544, 6.727, 8.07], [2.036, 6.699, 8.105], [-2.307, 2.238, 8.078], [-2.238, 6.714, 8.116], [-4.441, 6.524, 9.833], [-4.494, 11.044, 9.692], [0.029, 1.994, 9.688], [-0.095, 6.448, 9.926], [-4.396, 2.329, 10.008], [-0.03, 8.815, 10.87], [-4.35, 8.802, 11.021], [4.401, 8.731, 11.131], [-0.175, 3.15, 12.007], [-3.084, 3.168, 12.274], [2.094, 8.528, 12.669], [-6.652, 8.734, 12.649], [-2.141, 9.262, 12.8], [-7.13, 4.292, 13.047], [-3.418, 5.884, 13.213], [-1.43, 2.071, 13.824], [1.843, 6.329, 14.652], [-4.549, 8.418, 14.618], [-1.433, 7.443, 15.107], [4.11, 8.798, 15.028], [-2.432, 11.027, 15.047], [0.856, 10.029, 15.058], [-5.467, 5.193, 15.219], [0.837, 3.02, 15.062], [-2.24, 4.143, 15.089], [-4.877, 10.702, 16.098], [-0.137, 5.348, 16.285], [-4.329, 3.254, 16.692], [1.432, 7.959, 16.742], [-1.487, 1.853, 16.753], [-3.163, 6.258, 16.767], [-5.881, 7.583, 16.74], [-1.174, 9.534, 16.852], [-7.579, 5.191, 16.921], [2.173, 5.566, 18.003], [-3.642, 8.738, 17.918], [3.72, 8.535, 18.226], [-2.195, 4.179, 18.267], [-2.252, 11.723, 18.168], [-0.804, 7.186, 18.259], [-5.188, 5.556, 18.387], [0.898, 10.086, 18.425], [0.71, 2.85, 18.296], [-0.07, 5.021, 19.892], [-5.824, 7.867, 19.798], [-3.016, 6.559, 19.893], [-1.374, 2.011, 19.901], [-7.524, 5.084, 19.934], [-4.535, 3.27, 19.895], [1.505, 7.686, 19.86], [-4.52, 10.772, 19.673], [-1.514, 9.511, 19.87], [0.795, 2.789, 21.458], [-5.206, 5.656, 21.501], [-2.311, 4.242, 21.409], [3.692, 8.624, 21.398], [-2.36, 11.682, 21.391], [0.773, 10.055, 21.536], [2.269, 5.56, 21.398], [-3.732, 8.733, 21.405], [-0.779, 7.24, 21.425], [-0.028, 5.019, 23.015], [-5.826, 7.83, 23.083], [-3.011, 6.55, 23.014], [-1.453, 2.068, 22.933], [-7.484, 4.989, 23.01], [-4.538, 3.34, 22.963], [1.55, 7.697, 22.953], [-4.609, 10.883, 23.121], [-1.554, 9.555, 22.995]]}, "structure_relaxed_in_r2scan": {"lattice_angstrom": [[4.468, 8.936, 0.0], [-8.936, 4.468, 0.0], [-0.31, -0.307, 43.083]], "species": ["Sc", "Sc", "Sc", "Sc", "Sc", "Sc", "Sc", "Sc", "Sc", "Pt", "Pt", "Pt", "Pt", "Pt", "Pt", "Pt", "Pt", "Pt", "Sc", "Sc", "Sc", "Sc", "Sc", "Sc", "Sc", "Sc", "Sc", "Te", "Te", "Te", "Te", "Te", "Te", "Cd", "Cd", "Cd", "Cd", "Cd", "Te", "Te", "Te", "Te", "Te", "Zn", "Zn", "Zn", "Zn", "Zn", "Te", "Te", "Te", "Te", "Te", "Cd", "Cd", "Cd", "Cd", "Cd", "Te", "Te", "Te", "Te", "Te", "Zn", "Zn", "Zn", "Zn", "Zn", "Te", "Te", "Te", "Te", "Te", "Cd", "Cd", "Cd", "Cd", "Cd", "Te", "Te", "Te", "Te", "Te", "Zn", "Zn", "Zn", "Zn", "Zn", "Te", "Te", "Te", "Te", "Te", "Cd", "Cd", "Cd", "Cd", "Cd", "Te", "Te", "Te", "Te", "Te", "Zn", "Zn", "Zn", "Zn", "Zn", "Te", "Te", "Te", "Te", "Te", "Pt", "Sc", "Sc", "Sc", "Sc", "Sc", "Sc", "Sc", "Sc", "Sc", "Pt", "Pt", "Pt", "Pt", "Pt", "Pt", "Pt", "Pt", "Pt", "Sc", "Sc", "Sc", "Sc", "Sc", "Sc", "Sc", "Sc", "Sc", "Pt", "Pt", "Pt", "Pt", "Pt", "Pt", "Pt", "Pt", "Pt", "Sc", "Sc", "Sc", "Sc", "Sc", "Sc", "Sc", "Sc", "Sc", "Pt", "Pt", "Pt", "Pt", "Pt", "Pt", "Pt", "Pt", "Pt"], "cartesian_positions_angstrom": [[-1.874, 4.571, -18.558], [-0.421, 7.649, -18.526], [-2.085, 11.968, -18.48], [1.056, 10.636, -18.346], [1.098, 3.061, -18.524], [2.469, 5.93, -18.343], [3.92, 9.01, -18.51], [-4.812, 5.831, -18.378], [-3.489, 9.084, -18.394], [-2.562, 6.966, -17.02], [-1.124, 9.727, -16.931], [1.685, 8.401, -16.887], [-0.977, 2.273, -17.048], [-7.28, 5.271, -16.926], [-5.583, 7.876, -16.916], [0.105, 5.62, -16.695], [-4.611, 3.638, -16.57], [-4.511, 11.456, -16.613], [-2.237, 4.573, -15.588], [-2.269, 11.783, -15.273], [2.317, 6.29, -15.209], [0.956, 3.385, -15.439], [-5.317, 5.799, -15.113], [0.852, 10.499, -15.109], [-0.694, 7.63, -15.128], [-3.825, 8.887, -15.204], [3.966, 9.236, -15.15], [-1.332, 2.749, -13.585], [-2.949, 6.415, -13.524], [-1.637, 9.858, -13.302], [1.747, 8.222, -13.227], [-6.196, 8.765, -13.096], [-7.164, 4.67, -12.954], [2.213, 6.446, -11.05], [-2.2, 11.463, -10.999], [-6.699, 6.741, -10.995], [-2.169, 3.14, -10.837], [-2.294, 5.821, -10.784], [-4.472, 11.164, -9.371], [0.001, 6.693, -9.333], [-4.437, 2.243, -9.332], [-4.502, 6.742, -9.27], [0.024, 2.215, -9.282], [-4.486, 4.465, -7.838], [-4.468, 8.963, -7.821], [-0.0, -0.019, -7.832], [0.018, 4.471, -7.837], [0.002, 8.937, -7.859], [-6.702, 4.468, -6.376], [2.234, 4.468, -6.376], [2.234, 8.936, -6.376], [-2.234, 4.468, -6.376], [-2.234, 8.936, -6.376], [-2.234, 11.169, -4.653], [-6.702, 6.702, -4.653], [2.234, 6.702, -4.653], [-2.234, 2.234, -4.653], [-2.234, 6.702, -4.653], [0.0, 11.169, -2.929], [-4.468, 6.702, -2.929], [-4.468, 11.169, -2.929], [0.0, 2.234, -2.929], [0.0, 6.702, -2.929], [-4.468, 4.468, -1.464], [-4.468, 8.936, -1.464], [0.0, 0.0, -1.464], [0.0, 4.468, -1.464], [0.0, 8.936, -1.464], [-6.702, 4.468, 0.0], [2.234, 4.468, 0.0], [2.234, 8.936, 0.0], [-2.234, 4.468, 0.0], [-2.234, 8.936, 0.0], [-2.234, 11.169, 1.724], [-6.702, 6.702, 1.724], [2.234, 6.702, 1.724], [-2.234, 2.234, 1.724], [-2.234, 6.702, 1.724], [0.0, 11.169, 3.447], [-4.468, 6.702, 3.447], [-4.468, 11.169, 3.447], [0.0, 2.234, 3.447], [0.0, 6.702, 3.447], [-4.468, 4.468, 4.912], [-4.468, 8.936, 4.912], [0.0, 0.0, 4.912], [0.0, 4.468, 4.912], [0.0, 8.936, 4.912], [-6.702, 4.468, 6.376], [2.234, 4.468, 6.376], [2.234, 8.936, 6.376], [-2.234, 4.468, 6.376], [-2.234, 8.936, 6.376], [-2.151, 11.178, 8.102], [-6.542, 6.729, 8.079], [2.049, 6.701, 8.116], [-2.325, 2.236, 8.11], [-2.243, 6.72, 8.119], [-4.437, 6.523, 9.835], [-4.483, 11.037, 9.702], [0.031, 1.996, 9.698], [-0.087, 6.459, 9.906], [-4.428, 2.33, 10.012], [0.018, 8.819, 10.853], [-4.334, 8.798, 11.035], [4.408, 8.727, 11.15], [-0.088, 3.057, 12.053], [-3.324, 3.087, 12.494], [2.115, 8.51, 12.68], [-6.619, 8.74, 12.652], [-2.135, 9.295, 12.843], [-7.09, 4.326, 13.036], [-3.396, 5.946, 13.248], [-1.413, 2.095, 13.856], [1.884, 6.316, 14.654], [-4.528, 8.43, 14.655], [-1.416, 7.432, 15.126], [4.109, 8.82, 15.023], [-2.429, 11.096, 15.046], [0.821, 10.047, 15.033], [-5.451, 5.212, 15.228], [0.836, 3.014, 15.054], [-2.234, 4.159, 15.114], [-4.852, 10.708, 16.091], [-0.082, 5.38, 16.222], [-4.349, 3.255, 16.694], [1.451, 7.963, 16.727], [-1.495, 1.852, 16.761], [-3.221, 6.267, 16.711], [-5.907, 7.606, 16.763], [-1.19, 9.543, 16.832], [-7.566, 5.166, 16.916], [2.178, 5.578, 18.007], [-3.644, 8.716, 17.94], [3.736, 8.544, 18.227], [-2.222, 4.187, 18.27], [-2.253, 11.706, 18.177], [-0.797, 7.176, 18.229], [-5.202, 5.553, 18.376], [0.89, 10.068, 18.392], [0.694, 2.833, 18.294], [-0.098, 5.017, 19.869], [-5.841, 7.849, 19.832], [-2.988, 6.566, 19.875], [-1.409, 2.024, 19.892], [-7.522, 5.096, 19.952], [-4.47, 3.247, 19.89], [1.529, 7.691, 19.838], [-4.527, 10.756, 19.677], [-1.518, 9.507, 19.866], [0.77, 2.791, 21.45], [-5.191, 5.63, 21.481], [-2.3, 4.247, 21.419], [3.681, 8.648, 21.387], [-2.34, 11.693, 21.367], [0.761, 10.06, 21.524], [2.243, 5.57, 21.392], [-3.73, 8.717, 21.391], [-0.764, 7.256, 21.408], [-0.062, 5.058, 23.042], [-5.832, 7.787, 23.012], [-2.981, 6.564, 22.987], [-1.47, 2.073, 22.91], [-7.494, 5.001, 22.987], [-4.551, 3.316, 22.995], [1.552, 7.711, 22.921], [-4.598, 10.906, 23.079], [-1.586, 9.54, 22.971]]}}, {"contact_face": "(110)", "contact_strains_percent": [2.0, -3.8], "area_angstrom2": 59.9, "formula": "Cd12Pt23Sc24Te28Zn12", "electron_barrier_eV": 0.27, "hole_barrier_eV": 1.21, "interface_energy_J_per_m2": 0.4, "k_mesh": [4, 4, 1], "largest_force_eV_per_angstrom": 0.035, "relaxation_settled": true, "thickest_mixed_layer_angstrom": 0.2, "contact_atoms": 47, "contact_atoms_over_3.6_angstrom_from_the_semiconductors": 32, "structure_from_the_learned_potential": {"lattice_angstrom": [[4.468, 4.468, 0.0], [-8.936, 4.468, 0.0], [-1.667, 1.659, 42.17]], "species": ["Sc", "Sc", "Sc", "Sc", "Pt", "Pt", "Pt", "Pt", "Pt", "Pt", "Pt", "Pt", "Sc", "Sc", "Sc", "Sc", "Te", "Te", "Te", "Cd", "Cd", "Cd", "Te", "Te", "Te", "Zn", "Zn", "Zn", "Te", "Te", "Te", "Cd", "Cd", "Cd", "Te", "Te", "Te", "Zn", "Zn", "Zn", "Te", "Te", "Te", "Cd", "Cd", "Cd", "Te", "Te", "Te", "Zn", "Zn", "Zn", "Te", "Te", "Te", "Cd", "Cd", "Cd", "Te", "Te", "Te", "Zn", "Zn", "Zn", "Te", "Te", "Te", "Sc", "Sc", "Te", "Sc", "Sc", "Pt", "Pt", "Pt", "Pt", "Pt", "Pt", "Pt", "Sc", "Sc", "Sc", "Sc", "Sc", "Pt", "Sc", "Pt", "Sc", "Pt", "Sc", "Pt", "Sc", "Pt", "Sc", "Pt", "Sc", "Pt", "Sc", "Pt"], "cartesian_positions_angstrom": [[-3.964, 8.435, -17.558], [-0.635, 5.124, -17.65], [-6.19, 6.211, -17.548], [-2.864, 2.895, -17.65], [2.2, 4.521, -17.339], [-3.349, 5.608, -17.315], [-0.024, 2.281, -17.348], [-5.678, 3.467, -17.323], [0.498, 6.244, -15.551], [-5.043, 7.287, -15.455], [-7.421, 5.183, -15.369], [-1.645, 3.91, -15.475], [1.05, 3.472, -15.029], [-1.187, 1.168, -15.034], [-2.254, 6.743, -14.968], [-4.489, 4.514, -14.923], [-2.349, 4.47, -12.867], [-6.59, 4.479, -12.852], [2.274, 4.452, -12.594], [-2.229, 6.699, -11.085], [-2.286, 2.301, -10.988], [-6.654, 6.63, -10.951], [-0.009, 2.238, -9.324], [-4.414, 6.69, -9.292], [-0.044, 6.715, -9.3], [-4.466, 4.467, -7.809], [-0.003, 0.008, -7.827], [0.005, 4.466, -7.828], [-6.702, 4.468, -6.376], [2.234, 4.468, -6.376], [-2.234, 4.468, -6.376], [-2.234, 6.702, -4.653], [-6.702, 6.702, -4.653], [-2.234, 2.234, -4.653], [-4.468, 2.234, -2.929], [-4.468, 6.702, -2.929], [0.0, 2.234, -2.929], [-4.468, 4.468, -1.464], [0.0, 0.0, -1.464], [0.0, 4.468, -1.464], [-6.702, 4.468, 0.0], [2.234, 4.468, 0.0], [-2.234, 4.468, 0.0], [-2.234, 6.702, 1.724], [-6.702, 6.702, 1.724], [-2.234, 2.234, 1.724], [-4.468, 2.234, 3.447], [-4.468, 6.702, 3.447], [0.0, 2.234, 3.447], [-4.468, 4.468, 4.912], [0.0, 0.0, 4.912], [0.0, 4.468, 4.912], [-6.702, 4.468, 6.376], [2.234, 4.468, 6.376], [-2.234, 4.468, 6.376], [-2.248, 6.706, 8.064], [-6.686, 6.702, 8.084], [-2.209, 2.232, 8.087], [-4.487, 2.281, 9.789], [0.024, 2.201, 9.839], [-4.452, 6.642, 9.842], [-0.015, 4.504, 11.158], [-4.49, 8.86, 11.262], [-4.443, 4.445, 11.354], [2.172, 4.616, 12.646], [-2.165, 4.46, 12.823], [-6.683, 4.29, 12.862], [-2.037, 6.576, 14.887], [-4.347, 4.247, 14.893], [-4.886, 7.099, 15.049], [1.083, 3.427, 15.141], [-1.192, 1.195, 15.16], [-7.361, 5.2, 15.431], [-1.625, 3.856, 15.544], [0.579, 6.108, 15.668], [-5.674, 3.458, 17.296], [-3.378, 5.6, 17.212], [0.006, 2.249, 17.452], [2.165, 4.549, 17.633], [-3.96, 8.436, 17.58], [-6.184, 6.215, 17.615], [-0.668, 5.088, 17.741], [-2.847, 2.903, 17.744], [-4.576, 4.605, 19.792], [0.431, 6.28, 20.089], [0.973, 3.46, 19.926], [-7.371, 5.142, 19.969], [-2.363, 6.822, 19.783], [-1.819, 4.066, 20.216], [-1.212, 1.274, 19.922], [-5.201, 7.458, 20.0], [-6.277, 6.278, 22.342], [-5.726, 3.499, 22.056], [-0.697, 5.178, 22.421], [-0.15, 2.394, 22.249], [-4.03, 8.524, 22.345], [-3.574, 5.82, 22.057], [-2.934, 2.941, 22.419], [2.075, 4.635, 22.206]]}, "structure_relaxed_in_r2scan": {"lattice_angstrom": [[4.468, 4.468, 0.0], [-8.936, 4.468, 0.0], [-1.762, 1.754, 42.381]], "species": ["Sc", "Sc", "Sc", "Sc", "Pt", "Pt", "Pt", "Pt", "Pt", "Pt", "Pt", "Pt", "Sc", "Sc", "Sc", "Sc", "Te", "Te", "Te", "Cd", "Cd", "Cd", "Te", "Te", "Te", "Zn", "Zn", "Zn", "Te", "Te", "Te", "Cd", "Cd", "Cd", "Te", "Te", "Te", "Zn", "Zn", "Zn", "Te", "Te", "Te", "Cd", "Cd", "Cd", "Te", "Te", "Te", "Zn", "Zn", "Zn", "Te", "Te", "Te", "Cd", "Cd", "Cd", "Te", "Te", "Te", "Zn", "Zn", "Zn", "Te", "Te", "Te", "Sc", "Sc", "Te", "Sc", "Sc", "Pt", "Pt", "Pt", "Pt", "Pt", "Pt", "Pt", "Sc", "Sc", "Sc", "Sc", "Sc", "Pt", "Sc", "Pt", "Sc", "Pt", "Sc", "Pt", "Sc", "Pt", "Sc", "Pt", "Sc", "Pt", "Sc", "Pt"], "cartesian_positions_angstrom": [[-3.943, 8.415, -17.63], [-0.607, 5.087, -17.676], [-6.187, 6.182, -17.619], [-2.822, 2.859, -17.664], [2.203, 4.507, -17.447], [-3.36, 5.611, -17.375], [-0.025, 2.272, -17.379], [-5.664, 3.436, -17.377], [0.521, 6.214, -15.54], [-5.075, 7.296, -15.502], [-7.384, 5.143, -15.433], [-1.648, 3.915, -15.483], [1.058, 3.468, -15.051], [-1.163, 1.129, -15.057], [-2.266, 6.749, -15.03], [-4.497, 4.505, -14.974], [-2.385, 4.488, -12.866], [-6.591, 4.476, -12.865], [2.258, 4.464, -12.59], [-2.237, 6.708, -11.101], [-2.311, 2.312, -11.005], [-6.638, 6.629, -10.98], [-0.008, 2.239, -9.341], [-4.418, 6.695, -9.284], [-0.052, 6.717, -9.289], [-4.467, 4.47, -7.824], [-0.005, 0.02, -7.848], [0.004, 4.457, -7.85], [-6.702, 4.468, -6.376], [2.234, 4.468, -6.376], [-2.234, 4.468, -6.376], [-2.234, 6.702, -4.653], [-6.702, 6.702, -4.653], [-2.234, 2.234, -4.653], [-4.468, 2.234, -2.929], [-4.468, 6.702, -2.929], [0.0, 2.234, -2.929], [-4.468, 4.468, -1.464], [0.0, 0.0, -1.464], [0.0, 4.468, -1.464], [-6.702, 4.468, 0.0], [2.234, 4.468, 0.0], [-2.234, 4.468, 0.0], [-2.234, 6.702, 1.724], [-6.702, 6.702, 1.724], [-2.234, 2.234, 1.724], [-4.468, 2.234, 3.447], [-4.468, 6.702, 3.447], [0.0, 2.234, 3.447], [-4.468, 4.468, 4.912], [0.0, 0.0, 4.912], [0.0, 4.468, 4.912], [-6.702, 4.468, 6.376], [2.234, 4.468, 6.376], [-2.234, 4.468, 6.376], [-2.255, 6.705, 8.078], [-6.698, 6.702, 8.105], [-2.198, 2.231, 8.106], [-4.484, 2.284, 9.768], [0.023, 2.205, 9.851], [-4.456, 6.649, 9.831], [-0.036, 4.522, 11.173], [-4.478, 8.852, 11.291], [-4.46, 4.445, 11.346], [2.169, 4.629, 12.626], [-2.191, 4.501, 12.803], [-6.67, 4.324, 12.852], [-2.069, 6.611, 14.89], [-4.406, 4.293, 14.95], [-4.911, 7.184, 15.128], [1.093, 3.407, 15.125], [-1.225, 1.208, 15.148], [-7.402, 5.175, 15.498], [-1.645, 3.867, 15.521], [0.545, 6.125, 15.608], [-5.686, 3.462, 17.349], [-3.399, 5.63, 17.249], [-0.048, 2.288, 17.478], [2.145, 4.554, 17.637], [-3.983, 8.464, 17.657], [-6.219, 6.215, 17.66], [-0.679, 5.098, 17.736], [-2.877, 2.909, 17.742], [-4.562, 4.586, 19.868], [0.441, 6.258, 20.154], [0.978, 3.459, 19.97], [-7.37, 5.139, 20.096], [-2.352, 6.801, 19.859], [-1.791, 4.034, 20.258], [-1.224, 1.26, 19.969], [-5.185, 7.421, 20.11], [-6.26, 6.26, 22.472], [-5.702, 3.466, 22.164], [-0.708, 5.168, 22.516], [-0.114, 2.355, 22.275], [-4.027, 8.501, 22.461], [-3.509, 5.74, 22.16], [-2.922, 2.939, 22.526], [2.107, 4.603, 22.284]]}}, {"contact_face": "(100)", "contact_strains_percent": [-3.8, -3.8], "area_angstrom2": 39.9, "formula": "Cd8Pt16Sc19Te18Zn9", "electron_barrier_eV": 0.65, "hole_barrier_eV": 0.83, "interface_energy_J_per_m2": 0.66, "rough_electron_barriers_at_the_semiconductors_upper_and_lower_faces_from_the_field_in_its_middle_eV": [1.51, -0.21], "k_mesh": [4, 4, 1], "largest_force_eV_per_angstrom": 0.077, "relaxation_settled": true, "thickest_mixed_layer_angstrom": 0.4, "contact_atoms": 35, "contact_atoms_over_3.6_angstrom_from_the_semiconductors": 23, "structure_from_the_learned_potential": {"lattice_angstrom": [[4.468, 4.468, 0.0], [-4.468, 4.468, 0.0], [0.007, 2.206, 44.34]], "species": ["Pt", "Pt", "Pt", "Pt", "Zn", "Sc", "Sc", "Sc", "Te", "Te", "Cd", "Cd", "Te", "Te", "Zn", "Zn", "Te", "Te", "Cd", "Cd", "Te", "Te", "Zn", "Zn", "Te", "Te", "Cd", "Cd", "Te", "Te", "Zn", "Zn", "Te", "Te", "Cd", "Cd", "Te", "Te", "Zn", "Zn", "Te", "Te", "Sc", "Sc", "Sc", "Sc", "Pt", "Pt", "Pt", "Pt", "Sc", "Sc", "Sc", "Sc", "Pt", "Pt", "Pt", "Pt", "Sc", "Sc", "Sc", "Sc", "Pt", "Pt", "Pt", "Pt", "Sc", "Sc", "Sc", "Sc"], "cartesian_positions_angstrom": [[-2.238, 4.402, -16.754], [2.232, 4.556, -16.746], [-0.091, 2.247, -16.392], [0.078, 6.716, -16.387], [2.226, 2.239, -15.355], [2.228, 6.713, -14.886], [-0.001, 0.018, -14.891], [-0.007, 4.48, -14.892], [2.228, 4.496, -12.808], [-2.238, 4.459, -12.805], [2.24, 6.712, -10.984], [-2.231, 6.716, -10.983], [0.001, 6.705, -9.305], [0.004, 2.237, -9.302], [0.002, 0.002, -7.802], [0.002, 4.472, -7.802], [2.234, 4.468, -6.376], [-2.234, 4.468, -6.376], [2.234, 2.234, -4.653], [2.234, 6.702, -4.653], [0.0, 6.702, -2.929], [0.0, 2.234, -2.929], [0.0, 0.0, -1.464], [0.0, 4.468, -1.464], [2.234, 4.468, 0.0], [-2.234, 4.468, 0.0], [2.234, 2.234, 1.724], [2.234, 6.702, 1.724], [0.0, 6.702, 3.447], [0.0, 2.234, 3.447], [0.0, 0.0, 4.912], [0.0, 4.468, 4.912], [2.234, 4.468, 6.376], [-2.234, 4.468, 6.376], [2.243, 2.276, 8.125], [2.24, 6.661, 8.125], [0.006, 6.692, 9.863], [0.006, 2.225, 9.859], [-1.002, 4.46, 10.992], [-3.467, 4.46, 10.994], [-0.039, 4.455, 13.65], [-4.429, 4.456, 13.648], [2.236, 4.455, 15.596], [0.004, 2.222, 15.621], [0.003, 6.69, 15.62], [-2.232, 4.456, 15.66], [2.236, 6.673, 17.086], [2.237, 2.239, 17.089], [4.458, 4.454, 17.492], [0.015, 4.454, 17.491], [-2.231, 4.453, 19.073], [0.002, 2.22, 19.078], [0.004, 6.687, 19.078], [2.236, 4.454, 19.087], [2.235, 2.203, 20.768], [-0.015, 4.453, 20.81], [4.486, 4.453, 20.81], [2.235, 6.703, 20.774], [-2.23, 4.454, 22.562], [0.004, 2.219, 22.541], [0.002, 6.687, 22.541], [2.237, 4.451, 22.518], [2.237, 2.258, 24.288], [0.046, 4.453, 24.303], [4.427, 4.453, 24.301], [2.237, 6.647, 24.279], [-2.231, 4.451, 25.956], [0.003, 2.219, 25.999], [0.005, 6.687, 25.998], [2.238, 4.453, 26.054]]}, "structure_relaxed_in_r2scan": {"lattice_angstrom": [[4.468, 4.468, 0.0], [-4.468, 4.468, 0.0], [0.008, 2.217, 44.596]], "species": ["Pt", "Pt", "Pt", "Pt", "Zn", "Sc", "Sc", "Sc", "Te", "Te", "Cd", "Cd", "Te", "Te", "Zn", "Zn", "Te", "Te", "Cd", "Cd", "Te", "Te", "Zn", "Zn", "Te", "Te", "Cd", "Cd", "Te", "Te", "Zn", "Zn", "Te", "Te", "Cd", "Cd", "Te", "Te", "Zn", "Zn", "Te", "Te", "Sc", "Sc", "Sc", "Sc", "Pt", "Pt", "Pt", "Pt", "Sc", "Sc", "Sc", "Sc", "Pt", "Pt", "Pt", "Pt", "Sc", "Sc", "Sc", "Sc", "Pt", "Pt", "Pt", "Pt", "Sc", "Sc", "Sc", "Sc"], "cartesian_positions_angstrom": [[-2.237, 4.396, -16.775], [2.23, 4.544, -16.769], [-0.098, 2.239, -16.461], [0.087, 6.707, -16.455], [2.228, 2.237, -15.248], [2.23, 6.706, -14.826], [0.001, 0.008, -14.892], [-0.006, 4.473, -14.893], [2.232, 4.495, -12.807], [-2.236, 4.447, -12.804], [2.234, 6.703, -10.985], [-2.234, 6.707, -10.967], [-0.001, 6.702, -9.286], [0.001, 2.234, -9.286], [0.0, 0.0, -7.807], [-0.0, 4.468, -7.807], [2.234, 4.468, -6.376], [-2.234, 4.468, -6.376], [2.234, 2.234, -4.653], [2.234, 6.702, -4.653], [0.0, 6.702, -2.929], [0.0, 2.234, -2.929], [0.0, 0.0, -1.464], [0.0, 4.468, -1.464], [2.234, 4.468, 0.0], [-2.234, 4.468, 0.0], [2.234, 2.234, 1.724], [2.234, 6.702, 1.724], [0.0, 6.702, 3.447], [0.0, 2.234, 3.447], [0.0, 0.0, 4.912], [0.0, 4.468, 4.912], [2.234, 4.468, 6.376], [-2.234, 4.468, 6.376], [2.235, 2.276, 8.12], [2.235, 6.66, 8.12], [0.001, 6.698, 9.827], [0.001, 2.231, 9.827], [-1.039, 4.464, 10.849], [-3.43, 4.464, 10.848], [-0.021, 4.458, 13.528], [-4.441, 4.458, 13.529], [2.237, 4.456, 15.485], [0.004, 2.224, 15.473], [0.003, 6.691, 15.473], [-2.23, 4.457, 15.508], [2.237, 6.686, 16.967], [2.237, 2.225, 16.984], [4.466, 4.455, 17.457], [0.009, 4.455, 17.458], [-2.23, 4.452, 19.041], [0.001, 2.22, 19.028], [0.006, 6.689, 19.028], [2.238, 4.457, 19.058], [2.238, 2.215, 20.821], [-0.017, 4.454, 20.831], [4.492, 4.454, 20.833], [2.238, 6.693, 20.832], [-2.229, 4.456, 22.639], [0.006, 2.221, 22.616], [0.002, 6.687, 22.616], [2.237, 4.452, 22.617], [2.238, 2.234, 24.403], [0.04, 4.454, 24.436], [4.437, 4.454, 24.432], [2.238, 6.673, 24.39], [-2.23, 4.453, 26.216], [0.003, 2.219, 26.189], [0.006, 6.688, 26.189], [2.239, 4.454, 26.296]]}}], "notes_on_the_results": {"notes": ["in cells 1 and 2 the two interfaces together are rich in the semiconductor's anions, as the search could choose among a face's endings and add atoms; a real contact with fewer to draw on could have another barrier", "at electron barriers under 0.16 eV the Fermi level is inside r²SCAN's own conduction band, whose electrons may hold the barrier up", "at hole barriers under −0.02 eV the Fermi level is inside r²SCAN's own valence band, whose holes may hold the barrier up", "the search could add or remove atoms at the chemical potentials given, as if from a reservoir, and the interface energy includes what that gained; had the two crystals been their only source, with pure elements left over or the alloy's proportions shifted, the same cells would give 1.28 J/m², or less if those elements reacted in turn", "along (001) this ordered alloy is a stack of pure planes, and the search tried only three of each face's four endings, so which parent compound's layer meets the contact, and a surplus of up to a plane, may come from that limit or from only a slight preference"]}, "run_times": ["structure search with the learned potential PET-MAD, 3 runs (70 to 168 atoms): 297 to 872 s each on 16 vCPUs (AMD EPYC, Intel Xeon).", "r²SCAN relaxation in our DFT code (168 atoms): 164 s on 60 vCPUs (AMD EPYC).", "r²SCAN single point in our DFT code (168 atoms): 878 s on 60 vCPUs (AMD EPYC).", "r²SCAN relaxation in our DFT code, 2 runs (70 to 99 atoms): 99 to 178 s each on 16 vCPUs (AMD EPYC).", "r²SCAN single point in our DFT code, 2 runs (70 to 99 atoms): 165 to 254 s each on 16 vCPUs (AMD EPYC, Intel Xeon)."]}